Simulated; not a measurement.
{"property": "the formation energy and dipole of a step, from a vicinal face", "crystal": "NiAl, in the B2 structure", "terrace": "Al-ended (100)", "step": "the step along [010]", "vicinal_face": "(401)", "PBEsol_sizes_ang": {"terraces' width": 11.45, "step's period": 2.86, "step's height": 2.86}, "series": ["The step along [010] on Al-ended NiAl(100), by the terraces' width", "The step along [010] between Al-ended (100) terraces, on the (401) faces of B2 crystals, by the crystal"], "method": "Plane-wave PAW DFT in VASP 6.6.1, in r²SCAN+rVV10, PBEsol, RPBE and LDA, with the datasets Al and Ni (made for PBE), a cutoff of 400 eV and 0.3 eV of first-order Methfessel–Paxton smearing, from which the energies are extrapolated to none. In rVV10, b is 11.95. PBEsol relaxed the atoms, keeping their symmetry, until no force passed 0.010 eV/Å, with rough real-space projectors and 24 k-points in the whole zone. Each method's energy is a single point on that structure, stretched to the method's own bulk lattice, on 120 k-points in PBEsol and as dense a mesh in the others. Each slab's energy includes a small correction for the truncation of its Ewald sum. The runs have no spin. There is no spin–orbit, zero-point or thermal term. No reconstruction was tried, though some real faces and edges have one.", "definitions": "A vicinal face is a regular staircase of terraces and steps, each one layer high. The step's energy is the face's energy less that of its terraces, for each period or length of step, so it includes the steps' interaction at this spacing. The terraces' part is read from a straight line through the energies of relaxed flat slabs of 3 to 9 layers, whose single points have 1600 k-points, at as many Ni atoms for the area projected on the terrace. That fit, and the mean that gives the terrace's work function, weight the thicker slabs more. The edge can end at different rows of atoms, and 2 such endings are given, from the lowest in PBEsol up. Each is the one that lacks fewest neighbours for its composition, of those in which each of the layer's planes ends in a whole row. Compositions that are off by 1.5 atoms or more in each period weren't tried, nor edges with a singly bonded atom. No edge with partly filled rows or swapped atoms was tried. An edge with more or less Al has an energy that depends on the chemical potentials. It's given midway between the limits that the pure elements set at 0 K, and at each limit, though other compounds may narrow that range. This terrace's planes have each element in turn, and a layer is one of each. Its surface energy is given at the midway potentials too, where its other ending may be the lower. The dipole is the fall in the work function from the flat terrace's, times the face's area for each period of step and the vacuum's permittivity, and is positive with its positive end outward. Each slab was cut from the bulk crystal with a centre of inversion, so that its two faces are alike, and no atom is held. Lengths are in Å, and atoms are listed from the outermost in. Neighbours are those within 2.98 Å as cut. An atom's move and the mean change in its distances to them are from the slab as cut. Its d centre is the mean energy of its filled d states, relative to the Fermi level.", "known_errors": "This method missed our check against 13 measured step energies, some of which are free energies at high temperature. r²SCAN+rVV10's median error was 17% (PBEsol 11%, LDA 14%, RPBE 41%), within our mark of 20%, but only 61% of clearly different pairs came in the right order, where we asked for 80%. Its eight values on Cu, Ag, Pt and Pb were all within 20%, and two on TiN(100) within 31%. On Nb(110) it was five times the measured value, whose surface probably held oxygen. Its dipoles were 28% under the measured one on Cu(111), and 76% under on Pt(111). In PBEsol tests, steps' energies on Cu(111), Cu(100), Ru(0001), Mo(110) and Ir(111) stayed within ±1.5% in slabs 16 to 24 Å thick. Al's were up to 17% higher at 18 Å than at 24 Å with a denser k-mesh and wider smearing, and their dipoles were up to 3.5 times as large, or of the other sign. From 24 to 36 Å, four of Al's then stayed within ±3%, though their dipoles still moved by 10 to 28%. One on Ir(110) varied by ±9% from 18 to 30 Å, one on Pb(100) by ±10% from 18 to 24 Å, and one on Pb(111) by ±13% from 18 to 36 Å. On wide terraces of Cu and Ag, a k-mesh 1.7 times as dense each way moved them by 1 to 3%. Relaxing in each method moved those on Cu, Ru, Mo and TiN(100) by at most 0.5%. None of 13 steps found a lower structure when shaken in a cell twice as long.", "endings": [{"ending": "the first, in which the atom with fewest neighbours is Al, with 8, and each period has 0.5 fewer Al atoms than the crystal and its terraces would have", "step_energy_meV_per_period": {"r²SCAN+rVV10": 51, "PBEsol": 24, "RPBE": -86, "LDA": 38}, "step_energy_meV_per_ang": {"r²SCAN+rVV10": 17.7, "PBEsol": 8.3, "RPBE": -29.4, "LDA": 13.3}, "agreement": "The methods disagree on its sign.", "step_energy_at_the_Ni-rich_limit_meV_per_period": {"r²SCAN+rVV10": -294, "PBEsol": -316, "RPBE": -408, "LDA": -317}, "step_energy_at_the_Al-rich_limit_meV_per_period": {"r²SCAN+rVV10": 395, "PBEsol": 363, "RPBE": 236, "LDA": 393}, "changes_in_PBEsol's_energy_per_period_in_numerical_checks": {"a slab about 13 Å thick in place of 18": "-3 meV (14%)", "a k-mesh about 1.25 times as coarse each way": "+0 meV (2%)", "the two flat slabs of the nearest thicknesses in place of the line through all": "+0 meV (0%)"}, "trial_with_spin": "In r²SCAN+rVV10, on the relaxation's k-mesh and begun with 1 μB on each transition-metal atom, the thinner slab kept no moment over 0.05 μB.", "vicinal_face's_surface_energy_J_per_m2": {"r²SCAN+rVV10": 2.317, "PBEsol": 2.122, "RPBE": 1.795, "LDA": 2.179}, "vicinal_face's_work_function_eV": {"r²SCAN+rVV10": 4.24, "PBEsol": 4.2, "RPBE": 4.06, "LDA": 4.32}, "step_dipole_debye_per_period": {"r²SCAN+rVV10": -0.161, "PBEsol": -0.141, "RPBE": -0.141, "LDA": -0.145}, "change_in_PBEsol's_dipole_on_the_thinner_slab": "+0.002 debye (1%)", "in_PBEsol": {"missing_neighbours_per_period_beyond_the_terraces'": 2.0, "fall_in_the_step's_energy_by_relaxation_meV_per_period": 101, "slab": {"face": "(401)", "atoms": {"Al": 27, "Ni": 24}, "thickness_in_the_terrace's_layers": 6.0, "cell_ang": [[2.863, 0.0, 0.0], [0.0, 11.804, 0.0], [0.0, 0.0, 30.1]], "upper_face's_atoms_that_lack_neighbours": ["Al at 1.43 6.69 24.01; 8 neighbours; moved by +0.00 +0.10 -0.07; bonds -1.1%", "Al at 1.43 3.86 23.36; 9 neighbours; moved by +0.00 +0.04 -0.02; bonds -0.8%", "Ni at 0.00 8.24 22.92; 10 neighbours; moved by +0.00 -0.09 -0.12; bonds -2.6%; d centre -2.14 eV", "Al at 1.43 1.07 22.64; 9 neighbours; moved by +0.00 +0.03 -0.04; bonds -1.1%", "Ni at 0.00 5.53 22.36; 13 neighbours; moved by +0.00 -0.03 +0.02; bonds -0.3%; d centre -2.41 eV", "Al at 1.43 10.02 22.12; 11 neighbours; moved by +0.00 -0.05 +0.13; bonds +0.5%", "Ni at 0.00 2.80 21.70; 13 neighbours; moved by +0.00 +0.02 +0.06; bonds +0.0%; d centre -2.43 eV", "Ni at 0.00 -0.06 21.06; 13 neighbours; moved by +0.00 -0.06 +0.11; bonds +0.5%; d centre -2.37 eV"]}}}, {"ending": "the second, in which the atom with fewest neighbours is Al, with 6, and each period has 0.5 more Al atoms than the crystal and its terraces would have", "step_energy_meV_per_period": {"r²SCAN+rVV10": 570, "PBEsol": 541, "RPBE": 434, "LDA": 553}, "step_energy_meV_per_ang": {"r²SCAN+rVV10": 199.6, "PBEsol": 189.1, "RPBE": 148.9, "LDA": 194.8}, "agreement": "The methods agree on its sign, and their range is 26% of their mean.", "step_energy_at_the_Ni-rich_limit_meV_per_period": {"r²SCAN+rVV10": 915, "PBEsol": 881, "RPBE": 756, "LDA": 907}, "step_energy_at_the_Al-rich_limit_meV_per_period": {"r²SCAN+rVV10": 226, "PBEsol": 202, "RPBE": 112, "LDA": 198}, "changes_in_PBEsol's_energy_per_period_in_numerical_checks": {"a slab about 13 Å thick in place of 18": "-32 meV (6%)", "a k-mesh about 1.25 times as coarse each way": "-3 meV (1%)", "the two flat slabs of the nearest thicknesses in place of the line through all": "-1 meV (0%)"}, "trial_with_spin": "In r²SCAN+rVV10, on the relaxation's k-mesh and begun with 1 μB on each transition-metal atom, the thinner slab kept no moment over 0.05 μB.", "vicinal_face's_surface_energy_J_per_m2": {"r²SCAN+rVV10": 2.565, "PBEsol": 2.368, "RPBE": 2.033, "LDA": 2.427}, "vicinal_face's_work_function_eV": {"r²SCAN+rVV10": 4.2, "PBEsol": 4.13, "RPBE": 4.03, "LDA": 4.25}, "step_dipole_debye_per_period": {"r²SCAN+rVV10": -0.119, "PBEsol": -0.086, "RPBE": -0.111, "LDA": -0.083}, "change_in_PBEsol's_dipole_on_the_thinner_slab": "+0.001 debye (1%)", "in_PBEsol": {"missing_neighbours_per_period_beyond_the_terraces'": 6.0, "fall_in_the_step's_energy_by_relaxation_meV_per_period": 180, "slab": {"face": "(401)", "atoms": {"Al": 28, "Ni": 23}, "thickness_in_the_terrace's_layers": 5.8, "cell_ang": [[2.863, 0.0, 0.0], [0.0, 11.804, 0.0], [0.0, 0.0, 30.7]], "upper_face's_atoms_that_lack_neighbours": ["Al at 1.43 8.82 24.39; 6 neighbours; moved by +0.00 +0.84 -0.33; bonds +3.2%", "Al at 1.43 5.40 24.02; 9 neighbours; moved by +0.00 +0.19 -0.01; bonds +1.9%", "Al at 1.43 2.43 23.29; 9 neighbours; moved by +0.00 +0.00 -0.05; bonds +0.1%", "Ni at 0.00 7.11 23.11; 12 neighbours; moved by +0.00 +0.17 +0.12; bonds +1.9%; d centre -2.23 eV", "Al at 1.43 11.23 22.77; 9 neighbours; moved by +0.00 -0.23 +0.13; bonds +1.4%", "Ni at 0.00 4.20 22.43; 13 neighbours; moved by +0.00 +0.04 +0.14; bonds +1.4%; d centre -2.35 eV", "Al at 1.43 8.67 21.79; 12 neighbours; moved by +0.00 -0.01 -0.16; bonds -2.0%", "Ni at 0.00 1.20 21.78; 13 neighbours; moved by +0.00 -0.19 +0.18; bonds +1.6%; d centre -2.31 eV", "Ni at 0.00 10.42 20.84; 13 neighbours; moved by +0.00 +0.01 -0.07; bonds -0.4%; d centre -2.32 eV"]}}}], "terrace's_surface_energy_J_per_m2": {"r²SCAN+rVV10": 2.364, "PBEsol": 2.176, "RPBE": 1.891, "LDA": 2.227}, "terrace's_work_function_eV": {"r²SCAN+rVV10": 4.06, "PBEsol": 4.04, "RPBE": 3.91, "LDA": 4.16}, "crystal's_formation_energy_eV_per_formula_unit": {"r²SCAN+rVV10": -1.38, "PBEsol": -1.36, "RPBE": -1.29, "LDA": -1.42}, "bulk_lattices_ang": {"r²SCAN+rVV10": {"a": 2.857}, "PBEsol": {"a": 2.863}, "RPBE": {"a": 2.916}, "LDA": {"a": 2.837}}, "doubts": ["Some of these results are doubtful; see the notes after them."], "notes_on_the_results": {"doubts": ["Of the second ending: A distance between neighbours changes by 20% as the (401) slab relaxes, so its energy may include a rearrangement that the flat slabs can't make.", "The energy is negative in RPBE, by which the unreconstructed terrace may be unstable against forming steps."]}, "run_times": ["r²SCAN+rVV10 fit of a bulk lattice, in VASP, 3 runs (1 to 2 atoms): 113 to 470 s each on 16 vCPUs (AMD EPYC).", "PBEsol fit of a bulk lattice, in VASP, 3 runs (1 to 2 atoms): 15 to 123 s each on 16 vCPUs (AMD EPYC).", "RPBE fit of a bulk lattice, in VASP, 3 runs (1 to 2 atoms): 18 to 62 s each on 16 vCPUs (AMD EPYC, Intel Xeon).", "LDA fit of a bulk lattice, in VASP, 3 runs (1 to 2 atoms): 18 to 122 s each on 16 vCPUs (AMD EPYC).", "PBEsol relaxation of a slab, in VASP, 4 runs (37 to 51 atoms): 216 to 1,079 s each on 32 vCPUs (AMD EPYC).", "r²SCAN+rVV10 single point of a slab, in VASP, 4 runs (37 to 51 atoms): 298 to 3,430 s each on 32 vCPUs (AMD EPYC).", "PBEsol relaxation of a slab, in VASP, 7 runs (7 to 19 atoms): 84 to 650 s each on 16 vCPUs (AMD EPYC, Intel Xeon).", "r²SCAN+rVV10 single point of a slab, in VASP, 7 runs (7 to 19 atoms): 355 to 1,929 s each on 16 vCPUs (AMD EPYC, Intel Xeon).", "PBEsol single point of a slab, in VASP, 6 runs (37 to 51 atoms): 476 to 1,133 s each on 32 vCPUs (AMD EPYC).", "PBEsol single point of a slab, in VASP, 7 runs (7 to 19 atoms): 94 to 807 s each on 16 vCPUs (AMD EPYC).", "RPBE single point of a slab, in VASP, 2 runs (51 atoms): 1,244 to 1,542 s each on 32 vCPUs (AMD EPYC).", "RPBE single point of a slab, in VASP, 7 runs (7 to 19 atoms): 76 to 851 s each on 16 vCPUs (AMD EPYC).", "LDA single point of a slab, in VASP, 2 runs (51 atoms): 1,017 to 1,257 s each on 32 vCPUs (AMD EPYC).", "LDA single point of a slab, in VASP, 7 runs (7 to 19 atoms): 82 to 6,481 s each on 16 vCPUs (AMD EPYC).", "PBEsol relaxation of a slab, in VASP, which ended unfinished (51 atoms): 1,432 s on 32 vCPUs (AMD EPYC)."]}